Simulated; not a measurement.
{"formula": "Ta2NiIr", "space_group": "P4/mmm", "property": "plasma frequency and Fermi velocity", "method": {"name": "r²SCAN", "program": "The DFT code and BoltzTraP2 26.3.1", "known_error": "In our tests on 28 metals, its plasma frequencies missed the measured ones by 13% in the median and were mostly too high, most of all in the magnets Fe and FeSn, at 1.7 and 2.6 times the measured."}, "notes": ["BoltzTraP2 interpolated the bands from 308 irreducible k-points. The sums over the Fermi surface are at 300 K, without spin–orbit coupling. The plasma frequency is Drude's, unscreened. All electrons are taken to have one mean free path λ, which isn't calculated. Correlations that make electrons heavier are left out."], "structure": {"cell": {"a": 3.935, "c": 3.866}, "sites": [["Ta", "2e", 0, 0.5, 0.5], ["Ni", "1a", 0, 0, 0], ["Ir", "1c", 0.5, 0.5, 0]], "relaxed_in": "r²SCAN", "starting_structure": "a calculated one from the Alexandria database"}, "values": {"plasma_frequency_eV": 6.27, "rms_fermi_velocity_1e5_m_per_s": 5.57, "resistivity_times_mean_free_path_1e-16_ohm_m2": 7.67, "lowest_plasma_frequency_eV": 6.18, "highest_plasma_frequency_eV": 6.45, "resistivity_times_mean_free_path_along_best_axis_1e-16_ohm_m2": 7.57, "resistivity_times_mean_free_path_along_worst_axis_1e-16_ohm_m2": 7.72}, "ground_state": {"method": "r²SCAN", "program": "dft", "energy_above_hull_meV_per_atom": 104, "magnetic_order": "none"}, "notes_on_the_results": {"notes": ["The plasma frequency is 6.18 eV in the ab plane and 6.45 along c, with a root mean square of 6.27. On their own k-mesh, these sums have 0.73 states per eV and atom at the Fermi level.", "The resistivity times λ is 7.72 × 10⁻¹⁶ Ω m² in the ab plane and 7.57 along c, with a harmonic mean of 7.67."]}, "run_times": {"this_property": ["r²SCAN single point with band energies, 3 runs (4 atoms, 686 k-points): from 16 s (bands at 128 k-points) to 25 s (bands at 320 k-points) on 4 vCPUs (Intel Xeon), summing to 59 s.", "BoltzTraP2, band interpolation and Boltzmann transport, 2 runs (4 atoms, 5 bands): 9 s (128 irreducible k-points) and 12 s (308 irreducible k-points) on 4 vCPUs (AMD EPYC).", "Together these used 5.3 vCPU-minutes."]}}